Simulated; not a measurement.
{"formula": "(HBr)2(HI)", "space_group": "Cmc2_1", "property": "Bader charges", "method": {"name": "r²SCAN+rVV10, with Bader's analysis of the density", "program": "our DFT code", "known_error": "In our tests on over 100 crystals, our DFT code's and VASP's mean charges of an element differed by 0.01 e in the median, and by about 0.3 e at most, in perchlorates, where our DFT code's match a calculation with all the electrons."}, "notes": ["Sites are numbered by element in the order of the structure's list, and are given only where an element's atoms differ by 0.05 e or more.", "A Bader charge is not an oxidation state: in a salt it's usually smaller, and in an alloy it also counts how the atoms share the space.", "Our own script averages the atoms' charges, and gives any maximum of the density on a bond between two like atoms of a non-metal or metalloid to those atoms.", "The values leave out spin–orbit coupling.", "The remaining notes are on the crystal's structure and ground state.", "In a crystal of molecules, the gap in r²SCAN+rVV10 was typically 35 to 45% narrower than by G₀W₀ in our tests.", "With spin–orbit coupling a gap in r²SCAN+rVV10 is usually too narrow, so it needn't be nearer the real one than the gap without."], "structure": {"cell": {"a": 18.532, "b": 5.556, "c": 5.594}, "sites": [["H", "4a", 0, 0.0501, 0], ["H", "8b", 0.172, 0.4343, 0.1093], ["I", "4a", 0, 0.2689, 0.7976], ["Br", "8b", 0.171, 0.2502, 0.2913]], "relaxed_in": "r²SCAN+rVV10", "starting_structure": "a calculated one from the Alexandria database"}, "values": {"mean_charges_e": {"H": 0.13, "I": 0.01, "Br": -0.2}, "charges_of_unlike_sites_e": {"H1": 0.0, "H2": 0.19}, "mean_basin_volumes_Å3": {"H": 6.1, "I": 46.0, "Br": 39.5}}, "ground_state": {"method": "r²SCAN+rVV10", "program": "our DFT code", "energy_above_hull_meV_per_atom": 10, "magnetic_order": "none"}, "run_times": {"this_property": ["Our DFT code, r²SCAN+rVV10 single point with Bader charges (12 atoms, 189 k-points): 39 s on 4 vCPUs (Intel Xeon)."]}}